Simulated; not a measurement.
{"formula": "MnNb4C2S4", "space_group": "P2/m", "property": "band gap", "method": {"name": "HSE06, without phonons or spin–orbit coupling", "program": "dft", "known_error": "In our tests HSE06 left no gap in two magnets that are measured to have one of about 1 eV or more."}, "notes": ["The calculation keeps the crystal's symmetry, so it could miss a gap that needs orbitals or charges to order, or atoms to pair.", "The remaining notes are on the crystal's structure and ground state.", "r²SCAN can give a metal moments that are too large, or that the real one lacks, and can choose the wrong order."], "values": {"band_gap_eV": 0.0}, "structure": {"cell": {"a": 5.783, "b": 3.345, "c": 8.969, "beta": 101.88}, "sites": [["Mn", "1a", 0, 0, 0], ["Nb", "2m", 0.1191, 0, 0.3721], ["Nb", "2n", 0.3674, 0.5, 0.6283], ["C", "1f", 0, 0.5, 0.5], ["C", "1g", 0.5, 0, 0.5], ["S", "2m", 0.272, 0, 0.8182], ["S", "2n", 0.2333, 0.5, 0.1808]], "relaxed_in": "r²SCAN", "starting_structure": "a calculated one from the Materials Project"}, "ground_state": {"method": "r²SCAN", "program": "dft", "energy_above_hull_meV_per_atom": 11, "band_gap_eV": 0.0, "magnetic_order": "antiferromagnetic"}, "run_times": {"this_property": ["HSE06 single point with band energies (22 atoms, 54 k-points, bands at 14 k-points, spin-polarised): 1.7 min on 16 vCPUs (AMD EPYC).", "HSE06 single point with band energies (22 atoms, 54 k-points, bands at 14 k-points, spin-polarised): 76 s on 32 vCPUs (AMD EPYC).", "PBEsol+U single point, 2 runs (22 atoms, 12 k-points, spin-polarised): 14 to 16 s each on 4 vCPUs (AMD EPYC).", "PBEsol+U search for the lowest filling of the orbitals (22 atoms, 12 k-points, spin-polarised, light settings): 2.1 min on 4 vCPUs (AMD EPYC).", "Together these used 79 vCPU-minutes."]}}